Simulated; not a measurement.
{"formula": "Ba6Ag2O", "space_group": "Pc", "property": "magnetic ground state among collinear orders", "method": {"name": "r²SCAN", "program": "dft", "known_error": "On metals with no moment on V to Ni or in an f shell in our tests, it told rightly whether a magnet has a net moment or is an antiferromagnet in 4 of 7, gave moments to 7 of 18 that have no magnetic order, and made weak magnets' moments several times too large. Its competing phases and elements may have used any of our builds. Put on one zero, their energies agreed within 0.13 meV per atom in nine of ten, but about one magnetic run in fifty ended in another state."}, "notes": ["The moments are spins alone, and a site's is that within a sphere whose radius is about 0.4 of its atom's shortest bond.", "A label such as Ba3 counts that element's sites, in the structure's order."], "structure": {"cell": {"a": 7.753, "b": 8.521, "c": 13.29, "beta": 124.11}, "sites": [["Ba", "2a", 0, 0.0477, 0], ["Ba", "2a", 0.1008, 0.2771, 0.3239], ["Ba", "2a", 0.3351, 0.2254, 0.7887], ["Ba", "2a", 0.4417, 0.4442, 0.1161], ["Ba", "2a", 0.5724, 0.0835, 0.6122], ["Ba", "2a", 0.8625, 0.4157, 0.5022], ["Ag", "2a", 0.5122, 0.1453, 0.3072], ["Ag", "2a", 0.9253, 0.3521, 0.8086], ["O", "2a", 0.2111, 0.2393, 0.5548]], "relaxed_in": "r²SCAN", "starting_structure": "a calculated one from the Alexandria database"}, "values": {"magnetic_order": "antiferromagnetic", "kind_of_order_is_decided_in_this_method": false, "net_moment_μB_per_formula_unit": 0.0, "site_moments_μB": {"Ba3": [0.03, -0.03], "Ba1": [0.02, -0.02], "Ba5": [0.01, -0.01], "Ba6": [0.02, -0.02], "Ag1": [0.01, -0.01], "Ag2": [0.05, -0.05]}}, "ground_state": {"method": "r²SCAN", "program": "dft", "energy_above_hull_meV_per_atom": null}, "notes_on_the_results": {"notes": ["The crystal's relaxation began in space group P2_1/c with 18 atoms in the primitive cell, and didn't keep that symmetry.", "The magnetic order is undecided, since the lowest states are too close to rank with confidence. The values are for one of them. The spin density's absolute value adds up to 2.38 μB per formula unit, and the moments within atomic spheres, without their signs, to 0.14. Before it's relaxed, this state lies 9.3 meV per atom below the one without spin. Another pattern of the spins is too close in energy to rank, so the pattern is in doubt, and with it the bands near the Fermi level. DFT often gives a metal weak moments that the real one lacks, so this one's may not be real.", "This is the lowest state found from 18 collinear starts. The lowest ferrimagnetic state lies 1.8 meV per atom above this one, with the full k-points and before either is relaxed.", "The energy above the hull has no value, since the competing phases weren't searched for spins that no one atom holds, which could lower them too."]}}